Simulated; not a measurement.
{"formula": "ScNiSi3", "space_group": "Cmmm", "property": "Seebeck coefficient against doping and temperature", "of": {"carriers": "holes"}, "method": {"name": "Boltzmann equation at a constant relaxation time, on HSE06's bands with spin–orbit coupling, as our own script fitted them to its levels and r²SCAN's", "program": "The DFT code and BoltzTraP2 26.3.1", "known_error": "In our tests on five undoped semimetals at 300 K, it had the wrong sign in two, and missed the measured coefficients by 8 to 79 μV/K, while it gave another, Fe₂VAl, a false gap of about 1 eV. In later tests with the DFT code on ScAs and WSi₂, whose bands overlap by over 1 eV, it had the right signs, and missed their small coefficients by up to 7 μV/K. Our only test on a doped crystal whose bands overlap by over 0.1 eV in r²SCAN was Cu₃SbSe₄, which is really a semiconductor, and there it missed measured coefficients by up to 370 μV/K."}, "notes": ["Each mass is that of one parabolic band with as many holes and the same conductivity or Seebeck coefficient. Those are of the holes alone, and count the undoped crystal's own among them. The Seebeck mass is null where no such band was found.", "The values without an axis are for grains of all orientations side by side.", "While one sign of carrier conducts, the coefficient depends on how the relaxation time changes with energy, and not on its length. The second set of values has scattering in proportion to the density of states, which in doped crystals missed measurements by more, nearly always falling short, and sometimes had the wrong sign. Among undoped semimetals it had the measured sign in CoSi, NbP, NbAs, TaAs and ScAs, but on r²SCAN's bands not in Fe₂VAl.", "Doping only moves the Fermi level in the static crystal's bands, which is crude at 10²¹ per cm³. Phonon drag and polarons are left out, and whether the crystal can be so doped or so heated isn't calculated."], "caution": "Some of these results are doubtful; see the notes after them.", "structure": {"cell": {"a": 3.835, "b": 20.594, "c": 3.82}, "sites": [["Sc", "4i", 0, 0.1695, 0], ["Ni", "4j", 0, 0.3877, 0.5], ["Si", "4i", 0, 0.4429, 0], ["Si", "4j", 0, 0.0573, 0.5], ["Si", "4j", 0, 0.2818, 0.5]], "relaxed_in": "r²SCAN", "starting_structure": "a calculated one from the Materials Project"}, "values": {"seebeck_coefficient_microvolt_per_K": null}, "ground_state": {"method": "r²SCAN", "program": "dft", "energy_above_hull_meV_per_atom": 0, "magnetic_order": "none"}, "notes_on_the_results": {"notes": ["The interpolation misses further points by about 17 meV, which is more than our check allows. So the figures are only a guide, and aren't counted as this crystal's values.", "The bands are r²SCAN's, corrected by a fit to HSE06's own levels at 74 k-points. Near the edges the fit misses a point that is left out of it by about 17 meV, on average.", "The bands have an overlap of 3.18 eV, against an overlap of 2.39 eV in r²SCAN with spin–orbit coupling. A narrow gap or an overlap can change much with the method, and these results with it.", "Within 0.3 eV of their top, the valence bands have maxima at a point near k = (0.23, 0, 0.05) (4 valleys), at a point near k = (0.1, 1, 0.21) (4 valleys, 0.15 eV lower) and at a point near k = (0, 1, 0.17) (2 valleys, 0.20 eV lower). Here k is in the reciprocal axes of the conventional cell. Valleys with a barrier of under 15 meV between them count as one.", "BoltzTraP2 interpolated the bands from 833 k-points that symmetry leaves distinct, and misses further points in and around the overlap by about 17 meV.", "If the real crystal has a gap, even HSE06 may leave it too narrow or closed, since the structure was relaxed without one, which can move the bonds that set it.", "The undoped crystal's own electrons and holes change the coefficient by 10 μV/K or more up to 10²¹ per cm³ at 300 K, up to 10²¹ at 600 K and up to 10²¹ at 900 K, and the second set's often at heavier doping and lower temperature too. Those values hang on the overlap, and on giving electrons and holes the same relaxation time.", "The undoped values hang on the overlap, and the coefficient above all on the assumption that electrons and holes have the same relaxation time. At 600 and 900 K the two sets disagree even in its sign, so the bands alone don't settle it.", "The highest power factor is sought among the dopings of 10¹⁷ to 10²¹ per cm³ that give the coefficient the carriers' own sign, and leave the Fermi level within 0.5 eV of the overlap. At 300, 600 and 900 K it is still rising at one of those limits. At 300, 600 and 900 K its coefficient is under 100 μV/K in size, so the carriers' own conduction of heat would leave a poor thermoelectric."]}, "run_times": {"this_property": ["r²SCAN+SOC single point with band energies, 11 runs (10 atoms, 324 k-points): from 16 s (bands at 17 k-points) to 33 s (bands at 132 k-points) on 16 vCPUs (AMD EPYC), summing to 4.9 min.", "Gaussian-process model of a hybrid's correction to the bands, 4 runs: 1 to 2 s each on 4 vCPUs (Intel Xeon), summing to 5 s.", "HSE06+SOC single point with band energies, 3 runs (10 atoms, 30 k-points, light settings): from 8.2 min (bands at 19 k-points) to 13 min (bands at 24 k-points) on 16 vCPUs (AMD EPYC), summing to 29 min.", "BoltzTraP2, band interpolation and Boltzmann transport (10 atoms, 20 bands, 833 irreducible k-points): 32 s on 4 vCPUs (Intel Xeon).", "BoltzTraP2, band interpolation and search for valleys (10 atoms, 20 bands, 833 irreducible k-points): 21 s on 4 vCPUs (Intel Xeon).", "Together these used 9.2 vCPU-hours."]}}